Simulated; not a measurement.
{"formula": "KBiCuCl6", "space_group": "C2", "property": "Bader charges", "method": {"name": "r²SCAN+U+rVV10 (U = 3 eV on Cu), with Bader's analysis of the density", "program": "our DFT code", "known_error": "In our tests on over 100 crystals, our DFT code's and VASP's mean charges of an element differed by 0.01 e in the median, and by about 0.3 e at most, in perchlorates, where our DFT code's match a calculation with all the electrons."}, "notes": ["Sites are numbered by element in the order of the structure's list, and are given only where an element's atoms differ by 0.05 e or more.", "A Bader charge is not an oxidation state: in a salt it's usually smaller, and in an alloy it also counts how the atoms share the space.", "Our own script averages the atoms' charges, and gives any maximum of the density on a bond between two like atoms of a non-metal or metalloid to those atoms.", "The values leave out spin–orbit coupling.", "The remaining notes are on the crystal's structure and ground state.", "In our tests on five chlorides and bromides, the gap in r²SCAN with a U was up to 1.5 eV too narrow.", "r²SCAN+U+rVV10 can choose the wrong magnetic order, or give one to a crystal that really has none.", "Where Cu is beyond divalent, the gap and the moments can be false: r²SCAN with a U gave both to LaCuO₃, whose films are paramagnetic metals (Wang et al., arXiv:2504.07369, 2025)."], "caution": "The crystal's structure or ground state is in some doubt; see the notes after the results.", "structure": {"cell": {"a": 6.944, "b": 11.274, "c": 6.614, "beta": 94.25}, "sites": [["K", "2a", 0, 0, 0], ["Bi", "2b", 0, 0.6631, 0.5], ["Cu", "2b", 0, 0.3197, 0.5], ["Cl", "4c", 0.1281, 0.4622, 0.7203], ["Cl", "4c", 0.1653, 0.1755, 0.6955], ["Cl", "4c", 0.1914, 0.8056, 0.7545]], "relaxed_in": "r²SCAN+U+rVV10 (U = 3 eV on Cu)", "starting_structure": "a calculated one from the Alexandria database"}, "values": {"mean_charges_e": {"K": 0.88, "Bi": 1.76, "Cu": 1.05, "Cl": -0.61}, "charges_of_unlike_sites_e": {"Cl1": -0.6, "Cl2": -0.59, "Cl3": -0.65}, "mean_basin_volumes_Å3": {"K": 21.8, "Bi": 20.6, "Cu": 10.9, "Cl": 33.0}}, "ground_state": {"method": "r²SCAN+U+rVV10", "program": "our DFT code", "energy_above_hull_meV_per_atom": 49, "magnetic_order": "ferromagnetic", "kind_of_order_is_decided_in_this_method": false}, "notes_on_the_results": {"notes": ["The basins leave out 3% of the cell, where the density is under 0.001 electrons per bohr³.", "The remaining notes are on the crystal's structure and ground state.", "The magnetic order is undecided, since the lowest states are too close to rank with confidence.", "The gap depends on the order: in r²SCAN+U+rVV10 and on the same k-points, another state, with opposed spins and no net moment, has a gap that is 0.08 eV wider."]}, "run_times": {"this_property": ["Our DFT code, r²SCAN+U+rVV10 single point with Bader charges (9 atoms, 160 k-points, spin-polarised): 40 s on 16 vCPUs (Intel Xeon)."]}}